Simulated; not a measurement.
{"formula": "SrNi2P2", "space_group": "I4/mmm", "property": "vacancy", "of": {"defect": "Ni vacancy", "charge": 0}, "method": {"name": "r²SCAN supercell, relaxed in a fixed cell", "program": "dft", "known_error": "In 25 pure metals the vacancy's energy was 0.3 eV from the measured one on average and up to 1.1 eV off; no alloy or metallic compound was checked, and of magnetic compounds only two oxides, whose O vacancies were 0.3 and 0.9 eV too high."}, "notes": ["It is in a supercell of 60 atoms that repeats every 11.0 Å.", "In the compound the chemical potential of Ni is at most its element's, and wherever it is lower, the vacancy costs less by as much."], "values": {"formation_energy_with_its_atom_put_in_its_element_eV": 1.38, "the_same_with_no_atom_moved_eV": 1.45, "element_as": "ferromagnetic fcc Ni (space group Fm-3m)", "change_of_net_moment_muB": 0.0}, "structure": {"cell": {"a": 3.888, "c": 11.101}, "sites": [["Sr", "2a", 0, 0, 0], ["Ni", "4d", 0, 0.5, 0.25], ["P", "4e", 0, 0, 0.3485]], "relaxed_in": "r²SCAN", "starting_structure": "a calculated one from the Materials Cloud three-dimensional crystals database, as copied in the data set Massive Atomic Diversity"}, "ground_state": {"method": "r²SCAN", "program": "dft", "energy_above_hull_meV_per_atom": 0, "magnetic_order": "none"}, "notes_on_the_results": {"notes": ["Relaxing moves the nearest atoms: 4 P by 0.05 Å inwards.", "A learned potential (PET-OMat) gave DFT its first guess, and found no other low minimum by pushing the atoms around this vacancy."]}, "run_times": {"this_property": ["The learned potential PET-OMat, relaxations of a supercell with a vacancy (59 atoms, 1 defect position): 21 s on 16 vCPUs (AMD EPYC).", "r²SCAN relaxation in a fixed cell, 2 runs (16 k-points, 4 steps): 19 s (59 atoms) and 38 s (60 atoms) on 16 vCPUs.", "r²SCAN single point, 4 runs (59 atoms): from 16 s (16 k-points) to 2.6 min (144 k-points) on 16 vCPUs, summing to 4.8 min.", "r²SCAN single point, 2 runs (5 atoms): 7 s (192 k-points) and 13 s (1,728 k-points) on 4 vCPUs.", "Together these used 98 vCPU-minutes.", "Its runs, timed or not, include those on the perfect crystal, but not any shared ones behind its element's energy."]}}